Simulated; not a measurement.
{"formula": "YMnRh2", "space_group": "Fm-3m", "property": "orbital make-up of the electronic states", "method": {"name": "r²SCAN, with Löwdin's projections of the states", "program": "our DFT code", "known_error": "In our tests on 61 crystals, our DFT code and VASP agreed within 0.05 eV on a centre and 1 point on a share nine times in ten, but another choice of orbitals often changes a share by 10 to 60% of itself, and typically moves a centre by 0.1 eV, or by 0.3 for an early metal's d and 0.7 for a metal's p."}, "notes": ["Our DFT code projects the states on free atoms' orbitals, made orthogonal by Löwdin's method, and our own script averages over energy, so counts and shares are approximate.", "A shell's centre is the mean energy of the middle 80% of its filled states, over all its element's atoms, and its marks are the means around their 10% and 90% points. Its count includes its share of the bonds, so a formally empty shell has one too.", "Energies are from the Fermi level, and states are counted down to −12 eV, or −17 for Y 4d. A shell may have gaps between its marks, so its centre is a mean and needn't be a level. Weight in a distant band can pull a mark far out, and the centre too.", "Densities of states are of both spins, and are converged to about 5%, except beside narrow peaks and in dips. Those at the Fermi level are averaged over about 0.1 eV, so beside a steep edge they take in its tail.", "The rest of the states lies in shells that aren't named, such as most elements' outer s, or in no orbital, as between the atoms. Most metals' empty p shells aren't projected on, so their neighbours' counts and shares take in part of that weight.", "The d shell of Y is wide enough to take in part of the neighbours' states, so its weight in the filled states and at the Fermi level can be too high.", "The remaining notes are on the crystal's structure and ground state.", "r²SCAN can give a metal moments that are too large, or that the real one lacks, and can choose the wrong order."], "values": {"filled_shells": {"Y 4d": {"electrons_per_atom": 2.2, "centre_eV": -2.74, "lower_mark_eV": -4.3, "upper_mark_eV": -0.7}, "Mn 3d": {"electrons_per_atom": 5.4, "centre_eV": -2.87, "lower_mark_eV": -4.0, "upper_mark_eV": -1.1}, "Rh 4d": {"electrons_per_atom": 8.5, "centre_eV": -2.22, "lower_mark_eV": -3.8, "upper_mark_eV": -1.0}}, "states_at_the_fermi_level_per_eV_per_atom": 0.45, "mean_states_per_eV_per_atom_in_ranges_from_the_fermi_level": {"−1.5 to 0 eV": 1.12, "−0.3 to 0 eV": 0.52, "0 to 0.3 eV": 0.35, "0 to 1.5 eV": 0.43}, "shares_at_the_fermi_level_percent": {"Rh 4d": 36, "Y 4d": 20, "Mn 3d": 11, "the rest": 33}, "states_at_the_fermi_level_per_eV_per_atom_of_its_element": {"Y 4d": 0.36, "Mn 3d": 0.19, "Rh 4d": 0.33}}, "structure": {"cell": {"a": 6.47}, "sites": [["Y", "4a", 0, 0, 0], ["Mn", "4b", 0.5, 0.5, 0.5], ["Rh", "8c", 0.25, 0.25, 0.25]], "relaxed_in": "r²SCAN", "starting_structure": "a calculated one from the Alexandria database"}, "ground_state": {"method": "r²SCAN", "program": "our DFT code", "energy_above_hull_meV_per_atom": 31, "magnetic_order": "ferromagnetic"}, "notes_on_the_results": {"notes": ["Within 1.5 eV of the Fermi level the density of states, per eV and atom and averaged over about 0.1 eV, is highest (2.28) at −1.40 eV. Within 1.5 eV of the Fermi level it is lowest (0.21) at +0.70 eV."]}, "run_times": {"this_property": ["Our DFT code, r²SCAN single point with density of states (4 atoms, 10×10×10 k-mesh, 18×18×18 k-mesh for the density of states, spin-polarised): 35 s on 4 vCPUs (AMD EPYC)."]}}